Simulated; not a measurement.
{"material": "amorphous Al₀.₉Ge₀.₁O₁.₅₅ on Ge", "family": "amorphous insulators on silicon, germanium and other cubic channels", "design": {"channel": "Ge", "host": "Al", "guest": "Ge", "share": 0.1, "nitrogen": 0}, "what": "one periodic stack of amorphous Al₀.₉Ge₀.₁O₁.₅₅ and Ge(001), with two interfaces", "formula": "Al54Ge94O109", "method": "A stack is periodic, with two abrupt interfaces on Ge(001), and has no native oxide, interlayer, hydrogen or fixed charge. The insulator has just enough extra anions to take the electrons of the faces' cut bonds. The insulator was melted and quenched between the faces by the learned potential PET-MAD, with every mass set to 25 u, under restraints that keep the channel whole, its back bonds free of anions, the anions apart and the film unpolarised. Then r²SCAN relaxed it for up to about eight steps at one k-point, with the channel's inner planes held, and lined up the two sides by the potentials at their atoms. The insulator's edges are medians over 6 cells of the glass alone, which PET-MAD quenched and r²SCAN relaxed. They are from PBE0 with 1/ε∞ of exact exchange, in one snapshot of PET-MAD's zero-point and 300 K vibrations. The channel's edges are HSE06's at r²SCAN's lattice, with the valence edge raised as spin–orbit coupling raises r²SCAN's. The code is our DFT code, but for the channel's lattice and spin–orbit shift and the glass's ε∞, which are VASP's.", "check_against_measurements": {"summary": "This method failed its check, against internal photoemission from one group on 12 channels and photoemission from seven groups on silicon. Between channels, a change in the insulator's conduction edge over the channel's valence edge was 0.68 eV off (root mean square), where 0.5 was allowed and predicting no change gives 0.70. A change of insulator was 0.69 eV off for electrons, against 0.64, and 0.87 for holes, against 0.92. Without silica, both were about twice as far off as predicting no change. Against internal photoemission, the conduction edges of insulators other than silica lay 0.5 eV too low on silicon, on average, and 0.5 eV too high on germanium. Barriers for holes were 0.7 eV too high on average, and Al₂O₃'s and HfO₂'s on silicon 0.9 to 2.3 eV too high. Nine of the alloy channels weren't compared, SiGe among them. The channel's gap, which the barrier for electrons subtracts, is unchecked, as are the density, the permittivity and the bonds.", "properties": {}}, "caveats": ["The potential feels no long-range field, and it sets where the ions near the interface end up, and so the interface's dipole. Melting eight pairs again in r²SCAN moved their mean barriers by up to 0.7 eV, and the standard errors leave that out.", "A stack has a gap if r²SCAN gives it over 0.3 eV at its one k-point. The others are averaged in, and the mean is unsound if they are the majority.", "By our own rule, a cell is partly crystallised if its cations' strongest Bragg peak is over half a perfect crystal's. Glassy ones have 0.15 to 0.4 of it, and some lie between.", "The hybrid's gaps of these glasses can miss those of real films by about 2 eV either way. Silica's is 9.9 eV against a measured 8.9 (Afanas'ev and Stesmans, 2000)."], "against_photoemission": "This very pair wasn't compared. In the check's Al₂O₃ on Ge, the insulator's conduction edge over the channel's valence edge is 0.58 eV above one group's measured value, and the barrier for holes is 0.48 eV above what follows from that group's gap of the insulator. This design may miss by another amount.", "this_stack": {"electron_barrier_ev": 3.008, "hole_barrier_ev": 3.384, "r2scan_gap_at_one_k_point_ev": 0.195}, "mean_of_all_stacks": {"electron_barrier_ev": 2.369, "hole_barrier_ev": 4.023, "percent_with_a_gap": 90.0}, "partly_crystallised": false, "strongest_bragg_peak_of_the_cations": 0.187, "mean_atom_of_the_channel_faces": {"bonds_to_insulator_anions": 2.125, "bonds_to_insulator_cations": 0.062, "bonds_along_the_face": 0.0, "share_with_under_four_bonds": 0.0}, "largest_force_left_ev_angstrom": 0.063, "quench_ps": 14.1, "structure_from_learned_potential": {"lattice_angstrom": [[11.361, 0.0, 0.0], [0.0, 11.361, 0.0], [0.0, 0.0, 32.079]], "sites_fractional": [["Ge", 0.9952, 0.9981, 0.4418], ["Ge", 0.3214, 0.2931, 0.4361], ["Ge", 0.0135, 0.4517, 0.4454], ["Ge", 0.2774, 0.7599, 0.4448], ["Ge", 0.5528, 0.0398, 0.4456], ["Ge", 0.7728, 0.2605, 0.4434], ["Ge", 0.5207, 0.5003, 0.4386], ["Ge", 0.8008, 0.776, 0.4462], ["Ge", 0.1544, 0.3736, 0.3948], ["Ge", 0.4021, 0.1266, 0.3981], ["Ge", 0.1419, 0.8822, 0.4017], ["Ge", 0.3921, 0.6327, 0.3983], ["Ge", 0.6471, 0.3783, 0.3964], ["Ge", 0.8804, 0.1268, 0.3967], ["Ge", 0.6426, 0.8802, 0.4025], ["Ge", 0.9049, 0.6229, 0.4045], ["Ge", 0.009, 0.2529, 0.3545], ["Ge", 0.2585, 0.0091, 0.3561], ["Ge", 0.0128, 0.7573, 0.3569], ["Ge", 0.261, 0.5133, 0.3533], ["Ge", 0.5133, 0.2586, 0.3533], ["Ge", 0.7551, 0.0032, 0.3539], ["Ge", 0.5117, 0.7597, 0.3556], ["Ge", 0.7645, 0.5124, 0.356], ["Ge", 0.125, 0.125, 0.3099], ["Ge", 0.375, 0.375, 0.3099], ["Ge", 0.125, 0.625, 0.3099], ["Ge", 0.375, 0.875, 0.3099], ["Ge", 0.625, 0.125, 0.3099], ["Ge", 0.875, 0.375, 0.3099], ["Ge", 0.625, 0.625, 0.3099], ["Ge", 0.875, 0.875, 0.3099], ["Ge", 0.0, 0.0, 0.2656], ["Ge", 0.25, 0.25, 0.2656], ["Ge", 0.0, 0.5, 0.2656], ["Ge", 0.25, 0.75, 0.2656], ["Ge", 0.5, 0.0, 0.2656], ["Ge", 0.75, 0.25, 0.2656], ["Ge", 0.5, 0.5, 0.2656], ["Ge", 0.75, 0.75, 0.2656], ["Ge", 0.125, 0.375, 0.2213], ["Ge", 0.375, 0.125, 0.2213], ["Ge", 0.125, 0.875, 0.2213], ["Ge", 0.375, 0.625, 0.2213], ["Ge", 0.625, 0.375, 0.2213], ["Ge", 0.875, 0.125, 0.2213], ["Ge", 0.625, 0.875, 0.2213], ["Ge", 0.875, 0.625, 0.2213], ["Ge", 0.0, 0.25, 0.1771], ["Ge", 0.25, 0.0, 0.1771], ["Ge", 0.0, 0.75, 0.1771], ["Ge", 0.25, 0.5, 0.1771], ["Ge", 0.5, 0.25, 0.1771], ["Ge", 0.75, 0.0, 0.1771], ["Ge", 0.5, 0.75, 0.1771], ["Ge", 0.75, 0.5, 0.1771], ["Ge", 0.125, 0.125, 0.1328], ["Ge", 0.375, 0.375, 0.1328], ["Ge", 0.125, 0.625, 0.1328], ["Ge", 0.375, 0.875, 0.1328], ["Ge", 0.625, 0.125, 0.1328], ["Ge", 0.875, 0.375, 0.1328], ["Ge", 0.625, 0.625, 0.1328], ["Ge", 0.875, 0.875, 0.1328], ["Ge", 0.9985, 0.0055, 0.0901], ["Ge", 0.2462, 0.251, 0.0881], ["Ge", 0.0021, 0.4998, 0.0862], ["Ge", 0.252, 0.7443, 0.0895], ["Ge", 0.4981, 0.007, 0.0871], ["Ge", 0.7421, 0.2546, 0.0882], ["Ge", 0.5053, 0.498, 0.0879], ["Ge", 0.7436, 0.7538, 0.0866], ["Ge", 0.1346, 0.3787, 0.0405], ["Ge", 0.3726, 0.1347, 0.0432], ["Ge", 0.1328, 0.8829, 0.0509], ["Ge", 0.3817, 0.6266, 0.0444], ["Ge", 0.6409, 0.394, 0.0407], ["Ge", 0.8754, 0.1329, 0.0467], ["Ge", 0.6287, 0.8917, 0.0412], ["Ge", 0.8712, 0.6262, 0.0438], ["Ge", 0.9829, 0.2698, 0.0006], ["Ge", 0.2616, 0.9845, 0.0024], ["Ge", 0.9839, 0.7852, 0.0099], ["Ge", 0.2849, 0.4834, 0.9967], ["Ge", 0.4908, 0.2777, 0.0031], ["Ge", 0.7819, 0.9975, 0.9969], ["Ge", 0.4766, 0.783, 0.0034], ["Ge", 0.8019, 0.5047, 0.9838], ["O", 0.0409, 0.7281, 0.96], ["O", 0.0552, 0.3704, 0.4953], ["O", 0.7626, 0.082, 0.9502], ["O", 0.8891, 0.736, 0.5765], ["O", 0.518, 0.4949, 0.7129], ["Al", 0.3296, 0.7157, 0.6321], ["Al", 0.9274, 0.2535, 0.8266], ["O", 0.0426, 0.6419, 0.8899], ["O", 0.7074, 0.5775, 0.5659], ["Al", 0.0135, 0.6979, 0.8362], ["Al", 0.1149, 0.2194, 0.4956], ["Al", 0.0736, 0.2219, 0.5887], ["O", 0.1921, 0.1595, 0.896], ["O", 0.9652, 0.3836, 0.6808], ["O", 0.5898, 0.2654, 0.7472], ["O", 0.2624, 0.852, 0.6261], ["O", 0.6795, 0.6741, 0.6934], ["Al", 0.5703, 0.3557, 0.6952], ["Al", 0.8688, 0.5817, 0.5823], ["O", 0.588, 0.383, 0.6354], ["Al", 0.5875, 0.095, 0.9266], ["Al", 0.0824, 0.4378, 0.8027], ["O", 0.3049, 0.6982, 0.5516], ["Al", 0.4107, 0.603, 0.7232], ["O", 0.6871, 0.8368, 0.6208], ["O", 0.3311, 0.694, 0.6874], ["O", 0.4873, 0.7373, 0.6272], ["O", 0.4677, 0.7858, 0.8701], ["Al", 0.6557, 0.6502, 0.5193], ["Ge", 0.1582, 0.6667, 0.9267], ["O", 0.9234, 0.2054, 0.57], ["Al", 0.9105, 0.8243, 0.5284], ["O", 0.382, 0.373, 0.9784], ["Al", 0.1046, 0.2973, 0.7083], ["O", 0.7696, 0.287, 0.8111], ["Al", 0.3183, 0.8167, 0.8621], ["Al", 0.9934, 0.8532, 0.7013], ["O", 0.0025, 0.1822, 0.6902], ["O", 0.5494, 0.1687, 0.972], ["O", 0.8469, 0.938, 0.5574], ["O", 0.105, 0.5972, 0.6822], ["Al", 0.0007, 0.0677, 0.6558], ["O", 0.8612, 0.6591, 0.8268], ["O", 0.6857, 0.7152, 0.8943], ["Al", 0.8257, 0.6542, 0.6752], ["O", 0.9926, 0.1847, 0.9533], ["O", 0.6889, 0.1175, 0.5712], ["O", 0.1662, 0.2076, 0.5465], ["O", 0.4894, 0.5086, 0.5622], ["O", 0.9496, 0.9515, 0.7432], ["O", 0.278, 0.5866, 0.7501], ["O", 0.2438, 0.4185, 0.8102], ["O", 0.5517, 0.3335, 0.8444], ["O", 0.2614, 0.2392, 0.482], ["Al", 0.3547, 0.001, 0.7928], ["O", 0.8941, 0.8144, 0.8827], ["O", 0.1121, 0.5966, 0.812], ["O", 0.6984, 0.3419, 0.5713], ["Al", 0.341, 0.5476, 0.5635], ["O", 0.0276, 0.8538, 0.821], ["O", 0.4747, 0.8941, 0.7932], ["O", 0.4365, 0.1943, 0.5384], ["Al", 0.844, 0.8551, 0.6117], ["Ge", 0.0004, 0.5111, 0.7071], ["O", 0.4498, 0.1198, 0.8946], ["O", 0.2562, 0.4347, 0.5401], ["O", 0.1877, 0.6672, 0.4761], ["Al", 0.3405, 0.1688, 0.714], ["O", 0.8798, 0.8771, 0.9824], ["O", 0.5317, 0.7178, 0.9578], ["O", 0.6413, 0.7664, 0.8127], ["O", 0.7106, 0.4963, 0.776], ["O", 0.099, 0.7843, 0.7351], ["O", 0.0953, 0.3754, 0.5972], ["Al", 0.92, 0.9578, 0.8493], ["O", 0.3042, 0.9632, 0.8488], ["Al", 0.2788, 0.5772, 0.8052], ["Al", 0.2124, 0.9857, 0.6426], ["O", 0.8686, 0.2616, 0.8802], ["O", 0.8903, 0.7958, 0.6652], ["Al", 0.5261, 0.184, 0.8526], ["Al", 0.3103, 0.1021, 0.8721], ["O", 0.1107, 0.0971, 0.6178], ["O", 0.0675, 0.8297, 0.5264], ["O", 0.8305, 0.604, 0.9394], ["O", 0.4803, 0.9437, 0.5692], ["O", 0.3096, 0.7318, 0.8168], ["O", 0.9666, 0.0395, 0.8953], ["Al", 0.2303, 0.2627, 0.7985], ["Al", 0.0878, 0.9061, 0.7728], ["O", 0.2087, 0.3518, 0.6745], ["O", 0.9169, 0.0896, 0.8125], ["O", 0.3657, 0.8427, 0.4789], ["O", 0.441, 0.5644, 0.8165], ["Al", 0.8488, 0.2781, 0.6878], ["O", 0.7861, 0.7286, 0.5006], ["O", 0.5625, 0.7624, 0.5374], ["O", 0.0858, 0.9488, 0.6739], ["Al", 0.8703, 0.1495, 0.9173], ["O", 0.3396, 0.1704, 0.8219], ["Al", 0.0852, 0.4473, 0.5462], ["Al", 0.5602, 0.8215, 0.5891], ["Al", 0.7191, 0.3116, 0.8631], ["O", 0.7681, 0.9261, 0.8355], ["O", 0.5224, 0.1541, 0.6149], ["O", 0.5437, 0.9976, 0.4982], ["Al", 0.2261, 0.4135, 0.6268], ["O", 0.3228, 0.3045, 0.6027], ["Al", 0.8355, 0.3225, 0.5444], ["Al", 0.3124, 0.2795, 0.5445], ["O", 0.7784, 0.2133, 0.6452], ["O", 0.3631, 0.8762, 0.9841], ["O", 0.6724, 0.4661, 0.9585], ["O", 0.901, 0.8884, 0.4692], ["O", 0.7295, 0.4735, 0.8667], ["O", 0.4264, 0.0825, 0.7477], ["Al", 0.9238, 0.7126, 0.9208], ["O", 0.6957, 0.0127, 0.7578], ["O", 0.5712, 0.0849, 0.815], ["O", 0.5247, 0.5396, 0.8996], ["Al", 0.6318, 0.9309, 0.804], ["Ge", 0.1613, 0.7102, 0.529], ["Al", 0.7627, 0.7711, 0.8486], ["Al", 0.6729, 0.5568, 0.9125], ["O", 0.2229, 0.2308, 0.7431], ["Al", 0.809, 0.5133, 0.8198], ["Al", 0.5321, 0.0946, 0.5603], ["O", 0.8459, 0.5619, 0.6345], ["Al", 0.729, 0.3292, 0.7593], ["O", 0.216, 0.9813, 0.7707], ["O", 0.6426, 0.1615, 0.4474], ["O", 0.9352, 0.4276, 0.8194], ["O", 0.5943, 0.9398, 0.9264], ["O", 0.0786, 0.599, 0.5516], ["O", 0.5152, 0.6817, 0.7524], ["Al", 0.6341, 0.5835, 0.738], ["Ge", 0.6132, 0.4636, 0.5884], ["O", 0.8306, 0.2103, 0.7398], ["Al", 0.0935, 0.0881, 0.9255], ["O", 0.219, 0.5454, 0.9504], ["O", 0.6584, 0.1836, 0.8876], ["Ge", 0.5918, 0.8079, 0.674], ["O", 0.2432, 0.7741, 0.9068], ["O", 0.5984, 0.5758, 0.4774], ["Al", 0.5734, 0.1185, 0.7608], ["Al", 0.8484, 0.0661, 0.7622], ["O", 0.7286, 0.3814, 0.7049], ["Al", 0.5084, 0.4772, 0.8528], ["O", 0.4127, 0.4022, 0.4596], ["O", 0.8008, 0.2713, 0.4962], ["O", 0.3085, 0.0961, 0.6643], ["O", 0.8894, 0.6061, 0.7223], ["Ge", 0.562, 0.798, 0.912], ["Al", 0.1955, 0.6757, 0.7156], ["Al", 0.6596, 0.2327, 0.6125], ["O", 0.0702, 0.4217, 0.7463], ["O", 0.1602, 0.0004, 0.9625], ["O", 0.9023, 0.3871, 0.9786], ["O", 0.8827, 0.0057, 0.6284], ["Al", 0.8339, 0.0767, 0.5805], ["O", 0.889, 0.3759, 0.4289], ["O", 0.0397, 0.0986, 0.4794], ["Al", 0.3956, 0.2101, 0.6371], ["O", 0.2936, 0.558, 0.6171], ["Al", 0.4657, 0.8758, 0.5175], ["Al", 0.4825, 0.7345, 0.8062], ["O", 0.9139, 0.4544, 0.553], ["O", 0.4415, 0.2648, 0.6863], ["O", 0.0802, 0.2716, 0.813]]}, "structure_after_r2scan": {"lattice_angstrom": [[11.361, 0.0, 0.0], [0.0, 11.361, 0.0], [0.0, 0.0, 32.079]], "sites_fractional": [["Ge", 0.9794, 0.9885, 0.4407], ["Ge", 0.3068, 0.2865, 0.4374], ["Ge", 0.9983, 0.4416, 0.4462], ["Ge", 0.2614, 0.753, 0.4441], ["Ge", 0.5398, 0.0292, 0.4452], ["Ge", 0.7598, 0.2525, 0.4438], ["Ge", 0.5057, 0.4935, 0.4384], ["Ge", 0.7872, 0.7691, 0.4465], ["Ge", 0.1446, 0.3714, 0.3957], ["Ge", 0.3911, 0.1231, 0.3988], ["Ge", 0.1316, 0.8779, 0.4006], ["Ge", 0.3815, 0.6292, 0.3979], ["Ge", 0.6362, 0.3746, 0.3962], ["Ge", 0.8724, 0.1223, 0.3949], ["Ge", 0.632, 0.8723, 0.4021], ["Ge", 0.8943, 0.6193, 0.4049], ["Ge", 0.0042, 0.249, 0.3546], ["Ge", 0.253, 0.0047, 0.3559], ["Ge", 0.0058, 0.7509, 0.3568], ["Ge", 0.2551, 0.5077, 0.3536], ["Ge", 0.5063, 0.2523, 0.3539], ["Ge", 0.7477, 0.997, 0.354], ["Ge", 0.5054, 0.7535, 0.3552], ["Ge", 0.7585, 0.507, 0.3562], ["Ge", 0.125, 0.125, 0.3099], ["Ge", 0.375, 0.375, 0.3099], ["Ge", 0.125, 0.625, 0.3099], ["Ge", 0.375, 0.875, 0.3099], ["Ge", 0.625, 0.125, 0.3099], ["Ge", 0.875, 0.375, 0.3099], ["Ge", 0.625, 0.625, 0.3099], ["Ge", 0.875, 0.875, 0.3099], ["Ge", 0.0, 0.0, 0.2656], ["Ge", 0.25, 0.25, 0.2656], ["Ge", 0.0, 0.5, 0.2656], ["Ge", 0.25, 0.75, 0.2656], ["Ge", 0.5, 0.0, 0.2656], ["Ge", 0.75, 0.25, 0.2656], ["Ge", 0.5, 0.5, 0.2656], ["Ge", 0.75, 0.75, 0.2656], ["Ge", 0.125, 0.375, 0.2213], ["Ge", 0.375, 0.125, 0.2213], ["Ge", 0.125, 0.875, 0.2213], ["Ge", 0.375, 0.625, 0.2213], ["Ge", 0.625, 0.375, 0.2213], ["Ge", 0.875, 0.125, 0.2213], ["Ge", 0.625, 0.875, 0.2213], ["Ge", 0.875, 0.625, 0.2213], ["Ge", 0.0, 0.25, 0.1771], ["Ge", 0.25, 0.0, 0.1771], ["Ge", 0.0, 0.75, 0.1771], ["Ge", 0.25, 0.5, 0.1771], ["Ge", 0.5, 0.25, 0.1771], ["Ge", 0.75, 0.0, 0.1771], ["Ge", 0.5, 0.75, 0.1771], ["Ge", 0.75, 0.5, 0.1771], ["Ge", 0.125, 0.125, 0.1328], ["Ge", 0.375, 0.375, 0.1328], ["Ge", 0.125, 0.625, 0.1328], ["Ge", 0.375, 0.875, 0.1328], ["Ge", 0.625, 0.125, 0.1328], ["Ge", 0.875, 0.375, 0.1328], ["Ge", 0.625, 0.625, 0.1328], ["Ge", 0.875, 0.875, 0.1328], ["Ge", 0.9966, 0.0055, 0.0901], ["Ge", 0.2427, 0.252, 0.0889], ["Ge", 0.9967, 0.5019, 0.0862], ["Ge", 0.2473, 0.7464, 0.0898], ["Ge", 0.4946, 0.0075, 0.0877], ["Ge", 0.7402, 0.2558, 0.0888], ["Ge", 0.5018, 0.5, 0.0875], ["Ge", 0.7421, 0.7533, 0.0871], ["Ge", 0.1227, 0.3727, 0.0409], ["Ge", 0.3633, 0.1302, 0.0442], ["Ge", 0.1228, 0.8771, 0.0493], ["Ge", 0.3701, 0.6232, 0.0442], ["Ge", 0.6291, 0.3845, 0.0404], ["Ge", 0.8666, 0.1282, 0.047], ["Ge", 0.6188, 0.8858, 0.0418], ["Ge", 0.8577, 0.6187, 0.0427], ["Ge", 0.9693, 0.2636, 0.0002], ["Ge", 0.2511, 0.9812, 0.0025], ["Ge", 0.968, 0.7787, 0.0107], ["Ge", 0.2699, 0.4774, 0.9975], ["Ge", 0.4764, 0.2703, 0.0026], ["Ge", 0.7675, 0.9931, 0.9988], ["Ge", 0.4644, 0.779, 0.0042], ["Ge", 0.7712, 0.4833, 0.9856], ["O", 0.0142, 0.7176, 0.96], ["O", 0.0343, 0.358, 0.495], ["O", 0.7423, 0.073, 0.952], ["O", 0.8651, 0.7177, 0.5782], ["O", 0.4867, 0.475, 0.7129], ["Al", 0.2999, 0.6968, 0.6332], ["Al", 0.8959, 0.2341, 0.8262], ["O", 0.0132, 0.6261, 0.891], ["O", 0.682, 0.5616, 0.5651], ["Al", 0.9851, 0.6775, 0.8366], ["Al", 0.0965, 0.2086, 0.4955], ["Al", 0.048, 0.2028, 0.5888], ["O", 0.1601, 0.1481, 0.8915], ["O", 0.9332, 0.3628, 0.6802], ["O", 0.5576, 0.2448, 0.7479], ["O", 0.2325, 0.8317, 0.625], ["O", 0.6471, 0.6549, 0.6938], ["Al", 0.5386, 0.3348, 0.6964], ["Al", 0.8388, 0.5637, 0.5835], ["O", 0.5593, 0.364, 0.6349], ["Al", 0.5567, 0.0791, 0.9257], ["Al", 0.0513, 0.4176, 0.8025], ["O", 0.2801, 0.6789, 0.5491], ["Al", 0.3782, 0.582, 0.7237], ["O", 0.6579, 0.8173, 0.6209], ["O", 0.298, 0.6725, 0.6878], ["O", 0.4569, 0.7191, 0.6266], ["O", 0.4395, 0.7713, 0.8713], ["Al", 0.6394, 0.6406, 0.5191], ["Ge", 0.1299, 0.6523, 0.9277], ["O", 0.8976, 0.1872, 0.5706], ["Al", 0.8897, 0.8089, 0.5316], ["O", 0.369, 0.3692, 0.9793], ["Al", 0.0759, 0.2773, 0.709], ["O", 0.738, 0.2661, 0.8108], ["Al", 0.2898, 0.7986, 0.8631], ["Al", 0.9627, 0.8331, 0.7021], ["O", 0.9751, 0.162, 0.6913], ["O", 0.5254, 0.1606, 0.9699], ["O", 0.8238, 0.9227, 0.5598], ["O", 0.0731, 0.577, 0.6822], ["Al", 0.9734, 0.0479, 0.657], ["O", 0.8326, 0.64, 0.8273], ["O", 0.6565, 0.696, 0.8934], ["Al", 0.7932, 0.6342, 0.6762], ["O", 0.9722, 0.1766, 0.9527], ["O", 0.6625, 0.1027, 0.5711], ["O", 0.1421, 0.1909, 0.5465], ["O", 0.4627, 0.491, 0.5624], ["O", 0.919, 0.9314, 0.7437], ["O", 0.2468, 0.5666, 0.7512], ["O", 0.2127, 0.3977, 0.8106], ["O", 0.5202, 0.3147, 0.8448], ["O", 0.2431, 0.2321, 0.4824], ["Al", 0.3241, 0.9789, 0.7925], ["O", 0.8624, 0.7984, 0.884], ["O", 0.0816, 0.5755, 0.8126], ["O", 0.6714, 0.3264, 0.571], ["Al", 0.3148, 0.5311, 0.5634], ["O", 0.9973, 0.8337, 0.8219], ["O", 0.443, 0.8718, 0.7933], ["O", 0.412, 0.1783, 0.5382], ["Al", 0.8158, 0.8366, 0.6135], ["Ge", 0.9683, 0.4897, 0.7067], ["O", 0.418, 0.1001, 0.8945], ["O", 0.2311, 0.4175, 0.5405], ["O", 0.1669, 0.6594, 0.4728], ["Al", 0.3101, 0.1477, 0.7144], ["O", 0.8683, 0.8767, 0.9846], ["O", 0.5129, 0.7058, 0.959], ["O", 0.6113, 0.7451, 0.8125], ["O", 0.6798, 0.4764, 0.7751], ["O", 0.0671, 0.7634, 0.7359], ["O", 0.0699, 0.3574, 0.5968], ["Al", 0.8895, 0.9391, 0.851], ["O", 0.2728, 0.9438, 0.8485], ["Al", 0.2494, 0.5555, 0.8066], ["Al", 0.1829, 0.9645, 0.6428], ["O", 0.8377, 0.2446, 0.8799], ["O", 0.8598, 0.7747, 0.6662], ["Al", 0.4933, 0.1649, 0.852], ["Al", 0.2796, 0.083, 0.8713], ["O", 0.0818, 0.0773, 0.6181], ["O", 0.0446, 0.8146, 0.5256], ["O", 0.7962, 0.5946, 0.9428], ["O", 0.4561, 0.9284, 0.5683], ["O", 0.2798, 0.7097, 0.819], ["O", 0.9414, 0.0238, 0.8963], ["Al", 0.1998, 0.2425, 0.7991], ["Al", 0.0567, 0.8856, 0.7737], ["O", 0.1785, 0.3321, 0.6744], ["O", 0.8858, 0.07, 0.8133], ["O", 0.3493, 0.8355, 0.478], ["O", 0.4138, 0.5447, 0.8175], ["Al", 0.8192, 0.2555, 0.6877], ["O", 0.7707, 0.72, 0.5007], ["O", 0.5425, 0.7498, 0.5366], ["O", 0.0569, 0.9266, 0.674], ["Al", 0.8478, 0.1362, 0.9181], ["O", 0.3119, 0.1507, 0.8212], ["Al", 0.0595, 0.4317, 0.5467], ["Al", 0.5314, 0.8038, 0.5892], ["Al", 0.6871, 0.2918, 0.8628], ["O", 0.7381, 0.9063, 0.835], ["O", 0.495, 0.1367, 0.6152], ["O", 0.5304, 0.9879, 0.4977], ["Al", 0.1986, 0.3951, 0.6273], ["O", 0.2956, 0.2857, 0.6033], ["Al", 0.811, 0.3056, 0.5462], ["Al", 0.2882, 0.2636, 0.5453], ["O", 0.7532, 0.193, 0.6434], ["O", 0.3574, 0.8781, 0.984], ["O", 0.6588, 0.4303, 0.953], ["O", 0.8834, 0.8832, 0.4676], ["O", 0.6943, 0.4563, 0.8643], ["O", 0.3961, 0.06, 0.7472], ["Al", 0.8942, 0.6965, 0.922], ["O", 0.6644, 0.9921, 0.758], ["O", 0.5384, 0.0632, 0.815], ["O", 0.4968, 0.5227, 0.901], ["Al", 0.6005, 0.9095, 0.8041], ["Ge", 0.1386, 0.6948, 0.5266], ["Al", 0.7337, 0.7522, 0.8484], ["Al", 0.6464, 0.5379, 0.9126], ["O", 0.1936, 0.2112, 0.7434], ["Al", 0.7781, 0.4955, 0.8185], ["Al", 0.5073, 0.0796, 0.5609], ["O", 0.8104, 0.5425, 0.635], ["Al", 0.6982, 0.3071, 0.7592], ["O", 0.185, 0.9605, 0.7705], ["O", 0.6402, 0.1428, 0.4418], ["O", 0.9033, 0.4083, 0.8185], ["O", 0.5733, 0.9249, 0.9259], ["O", 0.052, 0.5829, 0.5459], ["O", 0.4819, 0.6616, 0.7526], ["Al", 0.6007, 0.565, 0.7385], ["Ge", 0.587, 0.4478, 0.5886], ["O", 0.7997, 0.1875, 0.7396], ["Al", 0.0707, 0.078, 0.9249], ["O", 0.1935, 0.5328, 0.952], ["O", 0.6269, 0.163, 0.8862], ["Ge", 0.5612, 0.79, 0.6744], ["O", 0.2149, 0.7607, 0.9083], ["O", 0.5877, 0.5668, 0.4762], ["Al", 0.5421, 0.0974, 0.7611], ["Al", 0.8169, 0.0445, 0.7633], ["O", 0.6969, 0.3561, 0.7044], ["Al", 0.4865, 0.4606, 0.8538], ["O", 0.4024, 0.3924, 0.46], ["O", 0.782, 0.2596, 0.4966], ["O", 0.2796, 0.0751, 0.6641], ["O", 0.8575, 0.5841, 0.7227], ["Ge", 0.5374, 0.783, 0.9122], ["Al", 0.1626, 0.6537, 0.7165], ["Al", 0.6309, 0.2182, 0.6128], ["O", 0.0393, 0.402, 0.7459], ["O", 0.1546, 0.0034, 0.9614], ["O", 0.8943, 0.3867, 0.9806], ["O", 0.853, 0.986, 0.6312], ["Al", 0.8054, 0.0613, 0.5841], ["O", 0.875, 0.3651, 0.4291], ["O", 0.0252, 0.0877, 0.4778], ["Al", 0.3668, 0.1894, 0.6375], ["O", 0.2638, 0.5407, 0.6164], ["Al", 0.4504, 0.8662, 0.5163], ["Al", 0.4519, 0.7133, 0.8068], ["O", 0.8889, 0.4379, 0.5545], ["O", 0.4115, 0.2438, 0.6865], ["O", 0.0481, 0.2516, 0.8119]]}, "definitions": "The barrier for holes is the channel's valence edge less the insulator's, and that for electrons is the insulator's conduction edge less the channel's. By our own rule, the glass's valence edge passes over one filled level for every 20 anions, which in oxides usually puts it 0.2 to 0.7 eV under the highest, and with nitrogen can put it further. Its conduction edge passes over up to as many empty levels that are spread over fewer than ten atoms.", "run_times": ["r²SCAN and HSE06 on the channel's crystal in our DFT code (8 atoms): 44 s on 16 vCPUs (Intel Xeon).", "melt, quench and vibrations of the glass with PET-MAD, 6 runs (125 atoms): 2,701 to 3,593 s each on 4 vCPUs (AMD EPYC).", "r²SCAN relaxation of the glass in our DFT code, 6 runs (125 atoms): 142 to 636 s each on 16 vCPUs (AMD EPYC, Intel Xeon).", "levels of the glass in our DFT code, once with HSE06 and twice with dielectric-dependent PBE0, 6 runs (125 atoms): 190 to 408 s each on 16 vCPUs (AMD EPYC, Intel Xeon).", "melt and quench of the insulator on the channel with PET-MAD, 10 runs (257 atoms): 983 to 1,612 s each on 16 vCPUs (AMD EPYC).", "r²SCAN relaxation of the stack in our DFT code, 10 runs (257 atoms): 194 to 451 s each on 16 vCPUs (AMD EPYC, Intel Xeon)."]}